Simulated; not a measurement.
{"formula": "Ba2Ag2S3", "space_group": "C2/m", "property": "electric field gradients and quadrupole couplings", "method": {"name": "r²SCAN+rVV10", "program": "dft", "known_error": "In our tests on 74 crystals, 83 quadrupole couplings of various elements lay typically 10% from the measured ones, and within 25% four times in five, though small ones can be far off."}, "notes": ["The gradients are for atoms at rest. Vzz is the tensor's principal value of largest size. A coupling is the size of eQVzz/h, for the isotope's tabulated quadrupole moment Q (Stone, IAEA, INDC(NDS)-0833, 2021). A site's number counts its element's sites in the structure's order.", "The remaining notes are on the crystal's structure and ground state.", "r²SCAN+rVV10 puts Cu's and Ag's filled d levels too high, so such a compound's gap is typically 0.6 to 1.1 eV too narrow, and can close."], "structure": {"cell": {"a": 12.314, "b": 4.209, "c": 7.682, "beta": 118.16}, "sites": [["Ag", "4i", 0.2298, 0, 0.1089], ["Ba", "4i", 0.4367, 0, 0.6799], ["S", "2a", 0, 0, 0], ["S", "4i", 0.1712, 0, 0.6834]], "relaxed_in": "r²SCAN+rVV10", "starting_structure": "a calculated one from the Alexandria database"}, "values": {"sites": {"Ag": {"Vzz_1e21_V_per_m2": 7.95, "asymmetry": 0.12}, "Ba": {"Vzz_1e21_V_per_m2": 7.96, "asymmetry": 0.06, "isotope": "137Ba", "quadrupole_coupling_size_MHz": 45.4, "highest_NQR_line_MHz": 22.7}, "S1": {"Vzz_1e21_V_per_m2": 8.8, "asymmetry": 0.01, "Vzz_axis": "towards a neighbouring Ag", "isotope": "33S", "quadrupole_coupling_size_MHz": 14.8, "highest_NQR_line_MHz": 7.39}, "S2": {"Vzz_1e21_V_per_m2": -5.59, "asymmetry": 0.0, "Vzz_axis": "along a", "isotope": "33S", "quadrupole_coupling_size_MHz": 9.38, "highest_NQR_line_MHz": 4.69}}}, "ground_state": {"method": "r²SCAN+rVV10", "program": "dft", "energy_above_hull_meV_per_atom": 44, "magnetic_order": "none"}, "notes_on_the_results": {"notes": ["By Löwdin's projections, S1's p orbital along the axis of Vzz holds 1.57 electrons, and the two across it 1.65 each on average; S2's p orbital along the axis of Vzz holds 1.68 electrons, and the two across it 1.60 each on average. These counts move charge from anions to cations, so they compare only between sites with like neighbours, and to about 0.03 electron. In our tests an imbalance of under 0.2 electron followed the gradient poorly."]}, "run_times": {"this_property": ["r²SCAN+rVV10 single point with electric field gradients (7 atoms, 225 k-points): 16 s on 4 vCPUs (AMD EPYC).", "r²SCAN+rVV10 single point (7 atoms, 225 k-points): 24 s on 4 vCPUs (AMD EPYC).", "Together these used 2.7 vCPU-minutes."]}}